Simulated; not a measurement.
{"formula": "K3MnBr5", "space_group": "I4/mcm", "property": "electric field gradients and quadrupole couplings", "method": {"name": "r²SCAN+U+rVV10 (U = 1.7 eV on Mn)", "program": "dft", "known_error": "In our tests on 74 crystals, none a known magnet or with a U, 83 quadrupole couplings lay typically 10% from the measured ones, but small ones can be far off, and in four salts with nearly degenerate d orbitals Fe's Mössbauer splittings were mostly 1.6 to 3 times too large."}, "notes": ["The gradients are for atoms at rest. Vzz is the tensor's principal value of largest size. A coupling is the size of eQVzz/h, for the isotope's tabulated quadrupole moment Q (Stone, IAEA, INDC(NDS)-0833, 2021). A site's number counts its element's sites in the structure's order.", "The gradients are those of the magnetic state, whose order, uneven filling of the orbitals or slight distortion can give a site a gradient or an asymmetry that the structure's symmetry forbids. Where it makes a site's atoms differ, the largest is given. An NQR line leaves out the hyperfine field of that order, which would split it.", "The remaining notes are on the crystal's structure and ground state.", "In our tests on five chlorides and bromides, the gap in r²SCAN with a U was up to 1.5 eV too narrow.", "r²SCAN+U+rVV10 can choose the wrong magnetic order, or give one to a crystal that really has none."], "values": {"sites": {"K1": {"Vzz_1e21_V_per_m2": -0.44, "asymmetry": 0.0, "isotope": "39K", "quadrupole_coupling_size_MHz": 0.637, "highest_NQR_line_MHz": 0.319}, "K2": {"Vzz_1e21_V_per_m2": -1.63, "asymmetry": 0.26, "isotope": "39K", "quadrupole_coupling_size_MHz": 2.37, "highest_NQR_line_MHz": 1.2}, "Mn": {"Vzz_1e21_V_per_m2": -1.61, "asymmetry": 0.0, "isotope": "55Mn", "quadrupole_coupling_size_MHz": 12.8, "highest_NQR_line_MHz": 3.85}, "Br1": {"Vzz_1e21_V_per_m2": 0.29, "asymmetry": 0.0, "Vzz_axis": "along c", "isotope": "79Br", "quadrupole_coupling_size_MHz": 2.13, "highest_NQR_line_MHz": 1.07}, "Br2": {"Vzz_1e21_V_per_m2": 13.0, "asymmetry": 0.03, "Vzz_axis": "towards a neighbouring Mn", "isotope": "79Br", "quadrupole_coupling_size_MHz": 96.9, "highest_NQR_line_MHz": 48.5}}}, "structure": {"cell": {"a": 8.697, "c": 15.09}, "sites": [["K", "4a", 0, 0, 0.25], ["K", "8h", 0.1541, 0.6541, 0], ["Mn", "4b", 0, 0.5, 0.25], ["Br", "4c", 0, 0, 0], ["Br", "16l", 0.1575, 0.6575, 0.3533]], "relaxed_in": "r²SCAN+U+rVV10 (U = 1.7 eV on Mn)", "starting_structure": "a calculated one from the Alexandria database"}, "ground_state": {"method": "r²SCAN+U+rVV10", "program": "dft", "energy_above_hull_meV_per_atom": 33, "magnetic_order": "antiferromagnetic"}, "notes_on_the_results": {"notes": ["By Löwdin's projections, Br1's p orbital along the axis of Vzz holds 1.94 electrons, and the two across it 1.93 each on average; Br2's p orbital along the axis of Vzz holds 1.82 electrons, and the two across it 1.93 each on average. These counts move charge from anions to cations, so they compare only between sites with like neighbours, and to about 0.03 electron. In our tests an imbalance of under 0.2 electron followed the gradient poorly."]}, "run_times": {"this_property": ["r²SCAN+U+rVV10 single point with electric field gradients (18 atoms, 75 k-points, spin-polarised): 68 s on 16 vCPUs (Intel Xeon).", "r²SCAN+U+rVV10 single point (18 atoms, 75 k-points, spin-polarised): 76 s on 16 vCPUs (Intel Xeon).", "Together these used 38 vCPU-minutes."]}}